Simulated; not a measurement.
{"formula": "FeGe2", "space_group": "Fm-3m", "property": "orbital make-up of the electronic states", "method": {"name": "r²SCAN, with Löwdin's projections of the states", "program": "our DFT code", "known_error": "In our tests on 61 crystals, our DFT code and VASP agreed within 0.05 eV on a centre and 1 point on a share nine times in ten, but another choice of orbitals often changes a share by 10 to 60% of itself, and typically moves a centre by 0.1 eV, or by 0.3 for an early metal's d and 0.7 for a metal's p."}, "notes": ["Our DFT code projects the states on free atoms' orbitals, made orthogonal by Löwdin's method, and our own script averages over energy, so counts and shares are approximate.", "A shell's centre is the mean energy of the middle 80% of its filled states, over all its element's atoms, and its marks are the means around their 10% and 90% points. Its count includes its share of the bonds, so a formally empty shell has one too.", "Energies are from the Fermi level, and states are counted down to −12 eV, or −17 for Ge 4s and Ge 4p. A shell may have gaps between its marks, so its centre is a mean and needn't be a level. Weight in a distant band can pull a mark far out, and the centre too.", "Densities of states are of both spins, and are converged to about 5%, except beside narrow peaks and in dips. Those at the Fermi level are averaged over about 0.1 eV, so beside a steep edge they take in its tail.", "The rest of the states lies in shells that aren't named, such as most elements' outer s, or in no orbital, as between the atoms. Most metals' empty p shells aren't projected on, so their neighbours' counts and shares take in part of that weight.", "The remaining notes are on the crystal's structure and ground state.", "r²SCAN puts the magnetic metals Cr, Fe and Co too low in energy beside many of their compounds, so one that has been made can seem unstable, most of all where that element is among its competing phases.", "r²SCAN can give a metal moments that are too large, or that the real one lacks, and can choose the wrong order."], "caution": "The crystal's structure or ground state is in some doubt; see the notes after the results.", "values": {"filled_shells": {"Fe 3d": {"electrons_per_atom": 6.8, "centre_eV": -2.91, "lower_mark_eV": -4.9, "upper_mark_eV": -0.9}, "Ge 4s": {"electrons_per_atom": 1.5, "centre_eV": -9.02, "lower_mark_eV": -11.9, "upper_mark_eV": -3.5}, "Ge 4p": {"electrons_per_atom": 2.7, "centre_eV": -4.12, "lower_mark_eV": -9.2, "upper_mark_eV": -1.1}}, "states_at_the_fermi_level_per_eV_per_atom": 0.53, "mean_states_per_eV_per_atom_in_ranges_from_the_fermi_level": {"−1.5 to 0 eV": 0.52, "−0.3 to 0 eV": 0.44, "0 to 0.3 eV": 0.88, "0 to 1.5 eV": 0.71}, "shares_at_the_fermi_level_percent": {"Fe 3d": 63, "Ge 4p": 24, "Ge 4s": 6, "the rest": 8}, "states_at_the_fermi_level_per_eV_per_atom_of_its_element": {"Fe 3d": 1.0, "Ge 4s": 0.045, "Ge 4p": 0.19}}, "structure": {"cell": {"a": 5.78}, "sites": [["Fe", "4a", 0, 0, 0], ["Ge", "8c", 0.25, 0.25, 0.25]], "relaxed_in": "r²SCAN", "starting_structure": "a guess, made by putting other elements into a known structure and scaling its cell"}, "ground_state": {"method": "r²SCAN", "program": "our DFT code", "energy_above_hull_meV_per_atom": 244, "magnetic_order": "antiferromagnetic"}, "notes_on_the_results": {"notes": ["Within 1.5 eV of the Fermi level the density of states, per eV and atom and averaged over about 0.1 eV, is highest (1.13) at +0.30 eV. It stays above half of that from +0.03 to +1.38 eV. Within 1.5 eV of the Fermi level it is lowest (0.37) at −0.60 eV.", "The remaining notes are on the crystal's structure and ground state.", "Another structure of this formula, one from the Materials Project in space group I4/mcm, lies 115 meV per atom below the crystal.", "In its magnetic order, a distortion strains the crystal by up to 0.8%, which is averaged out in the structure that is given."]}, "run_times": {"this_property": ["Our DFT code, r²SCAN single point with density of states (6 atoms, 486 k-points, 3,072-point k-mesh for the density of states, spin-polarised): 23 s on 16 vCPUs (AMD EPYC)."]}}